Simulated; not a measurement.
{"step": "SiCl2I* → SiClI* + Cl*", "face": "NiSi₂(111)", "about": "Part of a network of reactions for the thermal atomic layer deposition of NiSi2 on itself. The slab was cut from the crystal at rev-vdW-DF2's lattice (a = 5.437 Å), and is 10.9 Å thick, with its lowest 50% of atoms held and Si outermost. In rev-vdW-DF2 it had the lowest surface energy of 18 endings of 9 low-index faces that aren't polar, each in its smallest cell, at chemical potentials midway between those of the film's equilibria with its two neighbouring solids. In rev-vdW-DF2's tests of this slab with Cl, CO and an adatom, a finer k-mesh than the energies' moved an energy of adsorption by up to 0.02 eV (2.5%), a wider cell (where the site was the same) by 0.009 eV (1.1%), and more held layers by 0.01 eV (1.2%), where the percentages are of those energies' mean size.", "method": "Plane-wave PAW DFT in our DFT code. rev-vdW-DF2 made the structures and vibrations, from starts that learned potentials proposed, and r²SCAN+rVV10, optB88-vdW and RPBE are single points on those structures. optB88-vdW is close kin to rev-vdW-DF2, so their agreement shows little, and RPBE has no dispersion, so it binds large fragments too weakly. A star marks what is adsorbed. Each fragment is alone in its cell on a clean face, where a film that grows is crowded and rough. Energies are electronic, with no zero-point energy unless they say so. The slab is Ni36Si72, with its lowest 54 atoms held, in a cell of 1.15 nm² by 27.5 Å, with a dipole correction. Its k-mesh is 2×2 shifted for structures and 3×3 shifted for energies, which are extrapolated from a Gaussian smearing of 0.2 eV. Each energy had a search for lower electronic states. rev-vdW-DF2's also tested for a magnet, and the other methods have spin only where it found one. Wavenumbers are with the slab held still, so by the reduced mass the stretch of a bond to one of its atoms is too low, by up to about half where that atom is much the lighter. Reactants and products are each at their lowest found, and apart, from runs that aren't among those timed here. Atoms count as bonded within 1.22 times the sum of their covalent radii plus 0.1 Å, and hollows of different stacking aren't told apart.", "search": "The learned potential PET-MAD began 18 scans and 40 guesses with the bonds half made, and refined the lowest, which it also tried at 24 other places. Another learned potential climbed from 32 copies of the lowest tops. DFT tried 3 of the lowest paths, and a lower one may exist. Moves between sites and conformers are taken to be faster than the step. One calculator jumped between all these structures, which is the likely cause of any warning on its trajectory's energy.", "known_errors": ["Against 15 barriers of small molecules on Ru, Rh, Ir and NiAl, derived from measurements (three are those of functionals that match molecular beams, one of them RPBE), the mean absolute error was 0.41 eV (46% of the mean size) in rev-vdW-DF2, 0.50 (55%) in r²SCAN+rVV10, 0.35 (39%) in optB88-vdW and 0.16 (18%) in RPBE. On average rev-vdW-DF2 put the 7 from the gas 0.56 eV (77%) too low, the 5 splittings on the surface 0.29 eV (31%) too low and the 3 recombinations 0.28 eV (22%) too high. In rev-vdW-DF2, 29 differences between them of over 0.2 eV (0.87 on average) were 58% off, and 86% had the right sign. So rev-vdW-DF2 missed our pass mark (0.2 eV and 25%, with differences under 50% off and 85% right in sign). RPBE met it. Trends between faces are barely tested. No measured case had a halogen, a precursor or a large ligand, or was on Mo or a silicide.", "A random 162 steps were searched again on PET-MAD alone, about three times as hard and from another seed. In rev-vdW-DF2 its top was over 0.1 eV lower (about 14% of a typical barrier) in 24, and that much higher in 11. Only 10 of the lower ones were converged saddles that lead to the products, and those were at most 0.5 eV lower.", "As a test of the program alone, VASP made r²SCAN+rVV10 single points on the same structures for 1099 steps of smaller fragments without spin. Its barriers differed from our DFT code's by a mean 0.004 eV (0.6% of their mean size), and by at most 0.03."], "outcome": "The top is a saddle that was converged on DFT's forces, with a negative curvature along its mode. DFT relaxations from its two sides gave the structures before and after it. Those could stop at 0.05 eV/Å, so either may be a shelf and no true minimum.", "top_above_the_reactants_eV": {"rev-vdW-DF2": 0.8, "r²SCAN+rVV10": 0.97, "optB88-vdW": 0.88, "RPBE": 1.0, "range": "0.20 eV, 22% of their mean size (0.17 eV without RPBE)"}, "reaction_energy_eV": {"rev-vdW-DF2": -0.02, "r²SCAN+rVV10": 0.05, "optB88-vdW": 0.0, "RPBE": -0.08, "range": "0.13 eV, of values near zero (0.07 eV without RPBE)", "signs": "differ, but only by RPBE's"}, "rates": {"about": "By transition-state theory, at kT/h over the highest in free energy of the top and the two sides, with no tunnelling, diffusion or count of equivalent paths. Where two fragments meet, a constant is per site, and is to be multiplied by both coverages. The adsorbate's atoms vibrate harmonically on a rigid slab, with imaginary modes and those under 50 cm⁻¹ raised to that, which understates the entropy of what is loosely bound.", "°C": [200, 300, 400], "forward": {"rev-vdW-DF2_zero_point_change_to_the_top_eV": -0.03, "rev-vdW-DF2_prefactor_over_the_top_at_300_°C_per_s": "3.1e+12", "log10_rate_constant_per_s": {"rev-vdW-DF2": [4.2, 5.7, 6.7], "r²SCAN+rVV10": [2.3, 4.1, 5.4], "optB88-vdW": [3.4, 5.0, 6.1], "RPBE": [2.1, 3.9, 5.2], "range": [2.1, 1.8, 1.5], "range_without_RPBE": [1.9, 1.6, 1.3]}}, "backward": {"rev-vdW-DF2_zero_point_change_to_the_top_eV": -0.01, "rev-vdW-DF2_prefactor_over_the_top_at_300_°C_per_s": "1.4e+12", "log10_rate_constant_per_s": {"rev-vdW-DF2": [3.5, 5.0, 6.1], "r²SCAN+rVV10": [2.4, 4.1, 5.3], "optB88-vdW": [2.9, 4.5, 5.6], "RPBE": [0.8, 2.8, 4.2], "range": [2.7, 2.2, 1.9], "range_without_RPBE": [1.1, 0.9, 0.8]}}}, "in_rev-vdW-DF2": {"apart": {"SiCl2I*": "Si to 1 Si", "Cl*": "Cl to 1 Si", "SiClI*": "Si to 2 Si"}, "along_the_path": {"before": {"eV_against_the_top_on_the_structures_mesh": -0.27, "parting_Cl1–Si2_Å": 2.11, "bonded": "Si to 1 Ni and 1 Si"}, "top": {"eV_against_the_top_on_the_structures_mesh": 0.0, "parting_Cl1–Si2_Å": 2.32, "bonded": "Cl to 1 Si; Si to 1 Ni and 2 Si"}, "after": {"eV_against_the_top_on_the_structures_mesh": -0.4, "parting_Cl1–Si2_Å": 3.46, "bonded": "Cl to 1 Si; Si to 1 Ni and 1 Si"}}, "at_the_top": {"bonds_to_the_slab_Å": {"Cl1–Si(s)": [2.53], "Si2–Ni(s)": [2.35], "Si2–Si(s)": [2.48, 2.92]}, "own_bonds_Å": {"Cl1–Si2": 2.32, "Si2–Cl3": 2.11, "Si2–I4": 2.49}, "bader_charge_e": -0.29, "bader_charges_e": {"Cl1": -0.64, "Si2": 1.47, "Cl3": -0.72, "I4": -0.4}, "work_function_eV": {"clean": 4.74, "with_it": 5.04}, "d_band_centre_of_the_bonded_atoms_when_clean_eV": -2.67, "largest_move_of_a_slab_atom_Å": 0.15, "wavenumbers_cm-1": "78i 30 42 61 67 108 113 138 205 265 359 457", "structure_Å": "Cl1 0.00 0.00 2.36; Si2 2.20 -0.36 1.71; Cl3 2.26 -2.19 2.75; I4 3.35 1.34 3.12; Si(s) -0.12 -0.98 0.04; Ni(s) 1.87 0.06 -0.58; Si(s) 3.93 -1.05 0.07"}}, "run_times": ["a search for a fragment's poses with the learned potential PET-MAD (112 atoms): 668 s on 16 vCPUs (Intel Xeon).", "a search for a step's saddles with the learned potential PET-MAD (112 atoms): 2,058 s on 16 vCPUs (Intel Xeon).", "rev-vdW-DF2 search for a saddle and its ends in our DFT code, with the learned potential PET-MAD choosing the steps (112 atoms): 794 s on 16 vCPUs (AMD EPYC).", "rev-vdW-DF2 relaxation of a slab in our DFT code (108 atoms): 33 s on 16 vCPUs (AMD EPYC).", "rev-vdW-DF2 single point on a slab in our DFT code, with a search for lower electronic states, 3 runs (108 to 112 atoms): 26 to 1,001 s each on 16 vCPUs (AMD EPYC, Intel Xeon).", "r²SCAN+rVV10 single point on a slab in our DFT code, with a search for lower electronic states, 2 runs (108 to 112 atoms): 128 to 1,253 s each on 16 vCPUs (AMD EPYC, Intel Xeon).", "optB88-vdW single point on a slab in our DFT code, with a search for lower electronic states, 2 runs (108 to 112 atoms): 47 to 58 s each on 16 vCPUs (AMD EPYC).", "RPBE single point on a slab in our DFT code, with a search for lower electronic states, 2 runs (108 to 112 atoms): 45 to 151 s each on 16 vCPUs (AMD EPYC, Intel Xeon).", "searches for saddles and their ends with a learned potential, and not DFT (112 atoms): 19 s on one shared H100.", "rev-vdW-DF2 force constants of an adsorbate by finite differences in our DFT code (112 atoms): 568 s on 16 vCPUs (AMD EPYC)."]}